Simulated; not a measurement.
{"formula": "La2YPd2AgIn3", "space_group": "Amm2", "property": "relaxed structure and formation energy", "method": {"name": "r²SCAN", "program": "dft", "known_error": "On alloys and other crystals with few anions or none in our tests, it missed measured formation enthalpies by 0.05 eV per atom and volumes by 1.5% on average. Its competing phases and elements may have used any of our builds. Put on one zero, their energies agreed within 0.13 meV per atom in nine of ten, but about one magnetic run in fifty ended in another state."}, "notes": ["A learned potential took the relaxation's first steps, and DFT finished it. No distortion of lower symmetry was looked for, except any that an order of spins or orbitals brings, so the crystal may be unstable against one.", "The hull is built from a list of measured and predicted phases of these elements, in the same method. Most of those were relaxed by a learned potential and then loosely by DFT, which in a few left the potential's cell as it was.", "In our tests the cohesive energies of 22 transition metals missed by 0.4 eV per atom on average, and a compound carries its elements' errors in proportion.", "The states at the Fermi level are averaged over about 0.1 eV.", "A label such as In1 counts that element's sites, in the structure's order.", "Our list of phases has no other structure of this formula, so none was compared."], "structure": {"cell": {"a": 4.044, "b": 13.62, "c": 7.813}, "sites": [["La", "4d", 0, 0.2082, 0], ["Y", "2a", 0, 0, 0.378], ["Pd", "4e", 0.5, 0.1637, 0.2918], ["Ag", "2a", 0, 0, 0.7894], ["In", "2b", 0.5, 0, 0.0545], ["In", "4e", 0.5, 0.1252, 0.6584]], "relaxed_in": "r²SCAN", "before_relaxation": {"source": "a calculated one from the Open Quantum Materials Database", "space_group": "Amm2", "cell": {"a": 4.016, "b": 13.669, "c": 7.872}, "sites": [["La", "4d", 0, 0.2068, 0], ["Y", "2a", 0, 0, 0.3836], ["Pd", "4e", 0.5, 0.1645, 0.2941], ["Ag", "2a", 0, 0, 0.793], ["In", "2b", 0.5, 0, 0.0609], ["In", "4e", 0.5, 0.1269, 0.6593]]}}, "values": {"formation_energy_eV_per_atom": -0.761, "energy_above_hull_meV_per_atom": 18, "cohesive_energy_eV_per_atom": 4.12, "band_gap_eV": 0.0, "states_at_fermi_level_per_eV_per_atom": 0.58, "unenhanced_sommerfeld_coefficient_mJ_per_K2_per_mol_of_atoms": 1.37, "density_g_per_cm3": 7.96, "volume_Å3_per_atom": 23.91, "magnetic_order": "none", "dimensions_of_bonding": 3, "is_polar": true, "nearest_neighbours_Å": {"Ag–In": 2.84, "Pd–In": 2.9, "Y–Pd": 3.08, "La–Pd": 3.11}, "neighbours": {"La": "4 Pd (2 at 3.11 and 2 at 3.13 Å), 1 Ag at 3.28 Å and 6 In (2 at 3.28, 2 at 3.51 and 2 at 3.53 Å)", "Y": "4 Pd at 3.08 Å, 1 Ag at 3.21 Å and 6 In (2 at 3.24 and 4 at 3.43 Å)", "Pd": "3 In (1 at 2.90, 1 at 2.91 and 1 at 3.06 Å), 2 Y at 3.08 Å and 4 La (2 at 3.11 and 2 at 3.13 Å)", "Ag": "6 In (4 at 2.84 and 2 at 2.90 Å), 1 Y at 3.21 Å and 2 La at 3.28 Å", "In1": "2 Ag at 2.90 Å, 2 Pd at 2.90 Å, 2 Y at 3.24 Å, 4 La at 3.51 Å and 2 In at 3.53 Å", "In2": "2 Ag at 2.84 Å, 2 Pd at 2.91 and 3.06 Å, 4 La (2 at 3.28 and 2 at 3.53 Å), 2 In at 3.41 and 3.53 Å and 2 Y at 3.43 Å"}, "lowest_mixture_of_other_formulas": [{"formula": "La3Pd2AgIn3", "space_group": "P-62m", "share_of_atoms": 0.5, "formation_energy_eV_per_atom": -0.773, "structure_is_from": "OQMD"}, {"formula": "YPdIn", "space_group": "P-62m", "share_of_atoms": 0.333, "formation_energy_eV_per_atom": -0.903, "structure_is_from": "the Materials Project"}, {"formula": "LaAgIn", "space_group": "Imm2", "share_of_atoms": 0.167, "formation_energy_eV_per_atom": -0.546, "structure_is_from": "Alexandria"}], "energy_above_that_mixture_meV_per_atom": 18}, "notes_on_the_results": {"notes": ["The formation energy is relative to double hcp La, hcp Y (ferromagnetic in r²SCAN, unlike the real metal; the moments lower that metal by about 40 meV per Y atom), fcc Pd (ferromagnetic in r²SCAN, unlike the real metal; the moments lower that metal by about 10 meV per Pd atom), fcc Ag and tetragonal In.", "No lower state came from starting with parallel or opposed spins."]}, "run_times": {"relaxation_and_ground_state": ["The learned potential PET-MAD, first guess at the structure, which DFT may not use (9 atoms): 9 s on 4 vCPUs (AMD EPYC).", "r²SCAN single point, 7 runs (9 atoms): from 16 s (192 k-points, light settings) to 44 s (420 k-points) on 4 vCPUs (AMD EPYC), summing to 3.1 min.", "r²SCAN single point, 5 runs (spin-polarised, light settings): from 15 s (9 atoms, 168 k-points) to 25 s (18 atoms, 84 k-points) on 16 vCPUs (AMD EPYC), summing to 1.8 min.", "r²SCAN relaxation (9 atoms, 180 k-points, 5 steps): 18 s on 16 vCPUs (AMD EPYC).", "r²SCAN single point with band energies (9 atoms, 210 k-points, bands at 197 k-points): 22 s on 16 vCPUs (AMD EPYC).", "Together these used 52 vCPU-minutes."]}}